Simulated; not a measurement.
{"material": "TiN(001) on TiO₂(110) (rutile structure)", "family": "metal films on oxides and halides", "design": {"metal": "TiN(001)", "substrate": "TiO2(110)"}, "interface": "TiN(001) on TiO₂(110) (rutile structure)", "metal_structure": "rock salt", "model": "A clean film on a clean face, at 0 K. It is strained to a common cell with at least six of its atoms to a layer, and never to a smaller one or a multiple of that, even where the two lattices match, so it usually meets the face at many different sites. The work of adhesion is the work to part them, or twice the metal's surface energy if that is less. The contact angle follows from it by the Young–Dupré equation.", "method": "r²SCAN+rVV10 with PAW, in the DFT code. The film was then moved to slabs of six and of seven layers, relaxed beforehand in the face's smallest cell. The work to part is the mean on those two, and the DFT structure and the distances are on seven layers. The ceramic's surface energy is the mean for slabs of six and of seven layers, which give 0.87 and 0.96 J/m², by r²SCAN+rVV10, with its own PAW datasets and a smooth cutoff centred on 540 eV. Those two had every atom free, 0.05 eV of smearing and a dipole correction. Each material's crystal, the ceramic's surface energy, the metal's and an insulator's band edges were calculated once beforehand, and aren't among this design's timed runs. The crystals and edges are from the DFT code, and a surface energy whose method isn't given above is from the DFT code.", "check_against_measurements": {"summary": "The work of adhesion was compared with published wetting, mostly read at second hand (Harding 1970, Ogino 1973, Li 1992, Gladkikh 2015, and others). Nearly all is of liquid drops, whose works were divided by 0.78, the median ratio of the liquids' measured tensions to the calculated surface energies. On 46 pairs, changes were 0.73 J/m² off, against 0.84 for predicting none, but changes of substrate alone were no better than predicting none, and Fe, Co and Ni on silica came out about 1 J/m² too low. So the least change is supported only for a change of metal. A single contact angle, fitted to all pairs, does better, at 0.60. Pairs that reacted in the laboratory were left out, though some are allowed here, such as Ti on MgO. The angle was not scored, and the height and the barrier are unchecked. Three pairs that were found later, on Y₂O₃ and BaTiO₃, were missed by 0.4 to 0.6 J/m², and leave those figures nearly as they are. Only 16 of the listed crystals were compared, so the rest are unchecked, as are films of Sb, Bi and compounds.", "properties": {"work of adhesion": {"bar": "missed, with an error in a change of 0.73 J/m² where at most 0.45 was allowed, and 73% of signs right where 80% were needed", "least_change_taken_as_resolved": "0.8 J/m²"}}, "failed": {"a work of adhesion's change between two substrates": "an error in a change of 0.68 J/m², against a bar of 0.45 and 0.60 for predicting no change"}}, "warnings": ["There is no Hubbard U, and no spin unless the metal is a magnet, so electrons that pass to the oxide's cations are poorly described.", "The film is perfectly ordered, and none of its elements is let gather at a face. Its contact angle is only formal."], "caution": "Some of these results are doubtful; see the notes after them.", "work_of_adhesion_J_per_m2": 1.2, "work_to_part_J_per_m2": 1.2, "work_to_part_before_sides_relax_J_per_m2": null, "work_to_part_by_PET_MAD_J_per_m2": null, "given_back_as_sides_relax_J_per_m2": null, "contact_angle_degrees": 109, "metal_surface_energy_J_per_m2": 1.78, "ceramic_surface_energy_mean_of_both_faces_J_per_m2": 0.91, "first_layer_above_highest_ceramic_atom_angstrom": 2.05, "first_layer_to_nearest_ceramic_atom": {"N–O": {"least_angstrom": 2.48, "mean_angstrom": 2.92, "film_atoms": 9, "film_atoms_near_the_least": 3, "near_means_within_angstrom": 0.35}, "N–Ti": {"least_angstrom": 3.56, "mean_angstrom": 3.79, "film_atoms": 9, "film_atoms_near_the_least": 7, "near_means_within_angstrom": 0.35}, "Ti–O": {"least_angstrom": 1.87, "mean_angstrom": 2.81, "film_atoms": 9, "film_atoms_near_the_least": 3, "near_means_within_angstrom": 0.35}, "Ti–Ti": {"least_angstrom": 3.06, "mean_angstrom": 3.78, "film_atoms": 9, "film_atoms_near_the_least": 3, "near_means_within_angstrom": 0.35}}, "in_the_top_angstrom_of_a_cell_of_the_bare_face": "1 O", "area_angstrom2": 76.5, "film_principal_strains": [0.0227, -0.0685], "angle_as_laid_between_film_shortest_in_plane_bond_and_face_shortest_repeat_degrees": 0.0, "k_mesh": [3, 3, 1], "electron_barrier_with_HSE06_edges_eV": null, "ceramic_HSE06_gap_on_its_mesh_eV": 3.39, "barrier_range_over_the_middle_atoms_eV": null, "barrier_definition": "The bulk's HSE06 conduction edge, lined up on the electrostatic potential at the slab's middle atoms, less the slab's r²SCAN+rVV10 Fermi level. The range is the span of those atoms' line-ups. That span is between single sites of a thin, relaxed slab, and isn't the mean's error. In 173 test designs the innermost atoms alone moved the mean by at most about 0.25 eV.", "bulk_HSE06_and_r2SCAN_edges_seconds_on_16_CPUs": 7, "structure_relaxed_by_PET_MAD": {"cell_angstrom": [[-6.482, 5.904, 0.0], [-6.482, -5.904, 0.0], [0.0, 0.0, 28.77]], "elements": ["O", "O", "O", "O", "Ti", "Ti", "Ti", "Ti", "Ti", "Ti", "Ti", "Ti", "O", "O", "O", "O", "O", "O", "O", "O", "O", "O", "O", "O", "O", "O", "O", "O", "Ti", "Ti", "Ti", "Ti", "Ti", "Ti", "Ti", "Ti", "O", "O", "O", "O", "O", "O", "O", "O", "O", "O", "O", "O", "O", "O", "O", "O", "Ti", "Ti", "Ti", "Ti", "Ti", "Ti", "Ti", "Ti", "O", "O", "O", "O", "O", "O", "O", "O", "O", "O", "O", "O", "Ti", "Ti", "Ti", "Ti", "Ti", "Ti", "Ti", "Ti", "Ti", "N", "N", "N", "N", "N", "N", "N", "N", "N", "Ti", "Ti", "Ti", "Ti", "Ti", "Ti", "Ti", "Ti", "Ti", "N", "N", "N", "N", "N", "N", "N", "N", "N", "Ti", "Ti", "Ti", "Ti", "Ti", "Ti", "Ti", "Ti", "Ti", "N", "N", "N", "N", "N", "N", "N", "N", "N", "Ti", "Ti", "Ti", "Ti", "Ti", "Ti", "Ti", "Ti", "Ti", "N", "N", "N", "N", "N", "N", "N", "N", "N"], "positions_angstrom": [[-9.721, -2.942, 5.5], [-3.239, 0.01, 5.5], [-9.721, 0.01, 5.5], [-3.239, -2.942, 5.5], [-6.48, -2.95, 6.844], [-6.48, -5.902, 6.844], [-6.48, 0.002, 6.844], [-6.48, 2.954, 6.844], [-9.721, -1.46, 6.58], [-3.239, 1.492, 6.58], [-9.721, 1.492, 6.58], [-3.239, -1.46, 6.58], [-5.279, 4.436, 6.556], [-5.279, 1.484, 6.556], [-5.279, -4.42, 6.556], [-5.279, -1.468, 6.556], [-7.681, -1.468, 6.554], [-7.681, -4.42, 6.554], [-7.681, 1.484, 6.554], [-7.681, 4.436, 6.554], [-9.721, -2.95, 8.021], [-3.239, 0.001, 8.021], [-9.721, 0.001, 8.021], [-9.721, 2.953, 8.021], [-6.482, -2.95, 8.69], [-6.482, -5.902, 8.69], [-6.482, 0.002, 8.69], [-6.482, 2.953, 8.69], [-3.241, 2.952, 9.963], [-3.241, -0.0, 9.963], [-9.723, -0.0, 9.963], [-3.241, -2.952, 9.963], [-6.482, -1.476, 9.963], [-6.482, -4.428, 9.963], [-6.482, 1.476, 9.963], [-6.482, 4.428, 9.963], [-8.454, -1.476, 9.963], [-1.972, 1.476, 9.963], [-8.454, 1.476, 9.963], [-1.972, -1.476, 9.963], [-10.991, -1.476, 9.963], [-4.509, 1.476, 9.963], [-10.991, 1.476, 9.963], [-4.509, -1.476, 9.963], [-6.529, -2.948, 11.297], [-6.528, -5.908, 11.298], [-6.432, -0.006, 11.298], [-6.431, 2.956, 11.298], [-3.241, 2.915, 12.154], [-3.241, 0.033, 12.151], [-9.724, -0.08, 11.995], [-9.726, 3.026, 11.994], [-6.518, -2.954, 13.116], [-6.518, -5.904, 13.116], [-6.443, -0.0, 13.116], [-6.442, 2.951, 13.116], [-9.721, -1.398, 13.445], [-3.239, 1.473, 13.323], [-9.718, 1.472, 13.079], [-3.24, -1.562, 13.44], [-5.253, 4.489, 13.497], [-5.234, 1.472, 13.633], [-5.274, -4.43, 13.304], [-5.252, -1.543, 13.494], [-7.71, -1.413, 13.496], [-7.729, -4.43, 13.633], [-7.689, 1.473, 13.302], [-7.711, 4.36, 13.491], [-9.721, -2.802, 14.728], [-3.239, -0.15, 14.724], [-9.723, 0.194, 14.538], [-3.239, -3.146, 14.537], [-11.867, 3.437, 16.979], [-9.726, 5.434, 16.603], [-14.004, 1.471, 16.962], [-9.726, 1.473, 16.187], [-7.581, 3.437, 16.979], [-11.869, -0.495, 16.978], [-14.062, 5.409, 16.979], [-11.926, 7.374, 16.961], [-16.208, 3.414, 16.615], [-11.892, 5.405, 16.771], [-9.725, 7.374, 16.956], [-14.038, 3.442, 16.777], [-9.724, 3.414, 16.952], [-7.557, 5.406, 16.774], [-11.852, 1.472, 16.702], [-7.596, 1.472, 16.706], [-5.411, 3.442, 16.773], [-9.724, -0.469, 16.951], [-14.033, 3.437, 19.014], [-11.9, 5.408, 19.013], [-9.727, 7.375, 19.012], [-11.874, 1.47, 19.02], [-9.727, 3.424, 18.991], [-7.551, 5.408, 19.014], [-9.727, -0.479, 18.99], [-7.577, 1.47, 19.022], [-5.419, 3.437, 19.012], [-11.871, 3.438, 18.986], [-9.724, 5.406, 18.986], [-14.052, 1.47, 18.981], [-9.724, 1.472, 19.053], [-7.58, 3.437, 18.986], [-11.871, -0.497, 18.986], [-14.061, 5.407, 18.986], [-11.881, 7.374, 18.98], [-16.206, 3.441, 18.983], [-11.885, 3.44, 21.157], [-9.725, 5.407, 21.157], [-14.046, 1.472, 21.157], [-9.725, 1.472, 21.157], [-7.564, 3.44, 21.157], [-11.885, -0.496, 21.157], [-14.046, 5.407, 21.157], [-11.885, 7.375, 21.157], [-16.206, 3.44, 21.157], [-11.885, 5.407, 21.157], [-9.725, 7.375, 21.157], [-14.046, 3.44, 21.157], [-9.725, 3.44, 21.157], [-7.564, 5.407, 21.157], [-11.885, 1.472, 21.157], [-7.564, 1.472, 21.157], [-5.404, 3.44, 21.157], [-9.725, -0.496, 21.157], [-14.046, 3.44, 23.27], [-11.885, 5.407, 23.27], [-9.725, 7.375, 23.27], [-11.885, 1.472, 23.27], [-9.725, 3.44, 23.27], [-7.564, 5.407, 23.27], [-9.725, -0.496, 23.27], [-7.564, 1.472, 23.27], [-5.403, 3.44, 23.27], [-11.885, 3.44, 23.27], [-9.725, 5.407, 23.27], [-14.046, 1.472, 23.27], [-9.725, 1.472, 23.27], [-7.564, 3.44, 23.27], [-11.885, -0.496, 23.27], [-14.046, 5.407, 23.27], [-11.885, 7.375, 23.27], [-16.206, 3.44, 23.27]]}, "structure_relaxed_by_DFT": {"cell_angstrom": [[-6.482, 5.904, 0.0], [-6.482, -5.904, 0.0], [0.0, 0.0, 41.8]], "elements": ["O", "O", "O", "O", "Ti", "Ti", "Ti", "Ti", "Ti", "Ti", "Ti", "Ti", "O", "O", "O", "O", "O", "O", "O", "O", "O", "O", "O", "O", "O", "O", "O", "O", "Ti", "Ti", "Ti", "Ti", "Ti", "Ti", "Ti", "Ti", "O", "O", "O", "O", "O", "O", "O", "O", "O", "O", "O", "O", "O", "O", "O", "O", "Ti", "Ti", "Ti", "Ti", "Ti", "Ti", "Ti", "Ti", "O", "O", "O", "O", "O", "O", "O", "O", "O", "O", "O", "O", "O", "O", "O", "O", "Ti", "Ti", "Ti", "Ti", "Ti", "Ti", "Ti", "Ti", "O", "O", "O", "O", "O", "O", "O", "O", "O", "O", "O", "O", "O", "O", "O", "O", "Ti", "Ti", "Ti", "Ti", "Ti", "Ti", "Ti", "Ti", "O", "O", "O", "O", "O", "O", "O", "O", "O", "O", "O", "O", "O", "O", "O", "O", "Ti", "Ti", "Ti", "Ti", "Ti", "Ti", "Ti", "Ti", "O", "O", "O", "O", "O", "O", "O", "O", "O", "O", "O", "O", "O", "O", "O", "O", "Ti", "Ti", "Ti", "Ti", "Ti", "Ti", "Ti", "Ti", "O", "O", "O", "O", "O", "O", "O", "O", "O", "O", "O", "O", "Ti", "Ti", "Ti", "Ti", "Ti", "Ti", "Ti", "Ti", "Ti", "N", "N", "N", "N", "N", "N", "N", "N", "N", "Ti", "Ti", "Ti", "Ti", "Ti", "Ti", "Ti", "Ti", "Ti", "N", "N", "N", "N", "N", "N", "N", "N", "N", "Ti", "Ti", "Ti", "Ti", "Ti", "Ti", "Ti", "Ti", "Ti", "N", "N", "N", "N", "N", "N", "N", "N", "N", "Ti", "Ti", "Ti", "Ti", "Ti", "Ti", "Ti", "Ti", "Ti", "N", "N", "N", "N", "N", "N", "N", "N", "N"], "positions_angstrom": [[-9.67, -2.962, 5.491], [-3.189, -0.01, 5.491], [-9.67, -0.01, 5.491], [-9.67, 2.942, 5.491], [-6.43, -2.962, 7.002], [0.052, -0.01, 7.002], [-6.43, -0.01, 7.002], [-6.43, 2.942, 7.002], [-9.67, -1.486, 6.557], [-3.189, 1.466, 6.557], [-9.67, 1.466, 6.557], [-9.67, 4.418, 6.557], [-11.69, -1.486, 6.656], [-5.208, 1.466, 6.656], [-11.69, 1.466, 6.656], [-11.69, 4.418, 6.656], [-7.65, -1.486, 6.654], [-1.169, 1.466, 6.654], [-7.65, 1.466, 6.654], [-7.65, 4.418, 6.654], [-9.67, -2.962, 8.041], [-3.188, -0.01, 8.041], [-9.67, -0.01, 8.041], [-9.67, 2.942, 8.041], [-6.441, -2.968, 21.857], [0.041, -0.0, 21.857], [-6.455, 0.0, 21.857], [-6.455, 2.936, 21.857], [-9.688, -2.964, 23.063], [-3.206, -0.004, 23.064], [-9.688, -0.02, 23.037], [-9.688, 2.956, 23.038], [-6.447, -1.484, 23.027], [0.037, 1.468, 23.04], [-6.45, 1.468, 23.04], [-6.447, 4.42, 23.027], [-8.406, -1.492, 23.148], [-1.93, 1.468, 23.178], [-8.404, 1.468, 23.182], [-8.406, 4.428, 23.148], [-10.971, -1.492, 23.143], [-4.483, 1.468, 23.175], [-10.973, 1.468, 23.178], [-10.971, 4.428, 23.143], [-6.499, -2.947, 24.437], [-0.018, -0.021, 24.437], [-6.397, -0.021, 24.438], [-6.397, 2.957, 24.438], [-9.693, -2.991, 25.271], [-3.211, 0.025, 25.27], [-9.694, -0.098, 25.091], [-9.694, 3.035, 25.091], [-6.482, -2.96, 26.224], [-0.0, -0.007, 26.224], [-6.423, -0.008, 26.224], [-6.423, 2.945, 26.224], [-9.694, -1.406, 26.498], [-3.213, 1.467, 26.45], [-9.692, 1.468, 26.153], [-9.694, 4.341, 26.499], [-11.704, -1.412, 26.621], [-5.21, 1.469, 26.774], [-11.722, 1.469, 26.398], [-11.704, 4.35, 26.622], [-7.685, -1.414, 26.621], [-1.217, 1.469, 26.775], [-7.667, 1.469, 26.395], [-7.685, 4.351, 26.621], [-9.7, -2.806, 27.816], [-3.219, -0.159, 27.816], [-9.693, 0.197, 27.614], [-9.694, 2.742, 27.613], [-3.202, -2.954, 18.602], [3.28, -0.015, 18.602], [-3.202, -0.007, 18.613], [-3.202, 2.942, 18.613], [-6.442, -2.961, 19.802], [0.04, -0.008, 19.802], [-6.443, -0.008, 19.802], [-6.443, 2.943, 19.802], [-3.202, -1.482, 19.805], [3.28, 1.468, 19.792], [-3.201, 1.468, 19.815], [-3.202, 4.418, 19.804], [-5.176, -1.483, 19.883], [1.307, 1.468, 19.87], [-5.177, 1.468, 19.881], [-5.176, 4.418, 19.883], [-7.709, -1.486, 19.879], [-1.226, 1.468, 19.876], [-7.71, 1.468, 19.866], [-7.709, 4.421, 19.879], [-3.201, -2.965, 21.156], [3.28, -0.004, 21.156], [-3.202, -0.003, 21.18], [-3.202, 2.938, 21.18], [0.043, -2.962, 15.331], [6.525, -0.008, 15.331], [0.044, -0.008, 15.331], [0.044, 2.942, 15.331], [-3.197, -2.96, 16.485], [3.285, -0.01, 16.485], [-3.197, -0.009, 16.487], [-3.197, 2.942, 16.487], [0.044, -1.485, 16.607], [6.526, 1.467, 16.61], [0.044, 1.467, 16.609], [0.044, 4.419, 16.607], [-1.924, -1.484, 16.606], [4.557, 1.467, 16.608], [-1.924, 1.467, 16.609], [-1.924, 4.418, 16.606], [-4.469, -1.484, 16.602], [2.013, 1.467, 16.604], [-4.47, 1.467, 16.605], [-4.469, 4.418, 16.602], [0.044, -2.959, 17.888], [6.526, -0.01, 17.888], [0.044, -0.01, 17.888], [0.044, 2.944, 17.888], [3.288, -2.961, 12.053], [9.77, -0.009, 12.053], [3.288, -0.01, 12.052], [3.288, 2.943, 12.052], [0.048, -2.961, 13.412], [6.529, -0.009, 13.412], [0.048, -0.009, 13.412], [0.048, 2.942, 13.412], [3.289, -1.485, 13.233], [9.77, 1.467, 13.234], [3.289, 1.467, 13.232], [3.289, 4.419, 13.233], [1.311, -1.485, 13.338], [7.793, 1.467, 13.338], [1.312, 1.467, 13.337], [1.311, 4.419, 13.338], [-1.216, -1.485, 13.335], [5.266, 1.467, 13.334], [-1.216, 1.467, 13.335], [-1.216, 4.418, 13.335], [3.289, -2.962, 14.611], [9.771, -0.009, 14.611], [3.289, -0.009, 14.609], [3.289, 2.942, 14.609], [6.532, -2.961, 8.794], [13.014, -0.009, 8.794], [6.532, -0.009, 8.794], [6.532, 2.942, 8.794], [3.292, -2.961, 9.868], [9.773, -0.01, 9.868], [3.292, -0.01, 9.868], [3.292, 2.942, 9.868], [6.532, -1.485, 10.185], [13.014, 1.466, 10.186], [6.532, 1.466, 10.186], [6.532, 4.418, 10.185], [4.576, -1.485, 10.044], [11.058, 1.466, 10.044], [4.576, 1.466, 10.044], [4.576, 4.418, 10.044], [2.007, -1.486, 10.042], [8.489, 1.466, 10.042], [2.007, 1.466, 10.042], [2.007, 4.418, 10.042], [6.533, -2.961, 11.361], [13.015, -0.01, 11.361], [6.533, -0.01, 11.361], [6.533, 2.942, 11.361], [-11.832, 3.438, 30.007], [-9.716, 5.436, 29.662], [-14.027, 1.47, 29.985], [-9.711, 1.469, 29.217], [-7.602, 3.438, 30.007], [-11.832, -0.497, 30.007], [-14.083, 5.406, 30.007], [-11.887, 7.374, 29.985], [-16.197, 3.408, 29.662], [-11.882, 5.403, 29.854], [-9.717, 7.374, 30.011], [-14.032, 3.441, 29.858], [-9.717, 3.419, 30.004], [-7.55, 5.403, 29.858], [-11.833, 1.47, 29.794], [-7.6, 1.47, 29.797], [-5.4, 3.441, 29.854], [-9.717, -0.479, 30.004], [-14.093, 3.436, 32.036], [-11.824, 5.408, 32.035], [-9.718, 7.374, 32.049], [-11.805, 1.47, 32.039], [-9.718, 3.426, 32.029], [-7.611, 5.408, 32.036], [-9.718, -0.486, 32.029], [-7.63, 1.47, 32.039], [-5.343, 3.436, 32.035], [-11.893, 3.438, 32.029], [-9.718, 5.404, 32.022], [-14.015, 1.47, 32.021], [-9.718, 1.47, 32.083], [-7.542, 3.438, 32.029], [-11.893, -0.497, 32.029], [-14.024, 5.406, 32.029], [-11.902, 7.374, 32.021], [-16.2, 3.441, 32.023], [-11.88, 3.439, 34.191], [-9.719, 5.406, 34.191], [-14.04, 1.471, 34.191], [-9.719, 1.471, 34.191], [-7.558, 3.439, 34.191], [-11.88, -0.497, 34.191], [-14.04, 5.406, 34.191], [-11.88, 7.374, 34.191], [-16.201, 3.439, 34.191], [-11.88, 5.406, 34.191], [-9.719, 7.374, 34.191], [-14.04, 3.439, 34.191], [-9.719, 3.439, 34.191], [-7.558, 5.406, 34.191], [-11.88, 1.471, 34.191], [-7.558, 1.471, 34.191], [-5.398, 3.439, 34.191], [-9.719, -0.497, 34.191], [-14.04, 3.439, 36.304], [-11.88, 5.406, 36.304], [-9.719, 7.374, 36.304], [-11.88, 1.471, 36.304], [-9.719, 3.439, 36.304], [-7.558, 5.406, 36.304], [-9.719, -0.497, 36.304], [-7.558, 1.471, 36.304], [-5.398, 3.439, 36.304], [-11.88, 3.439, 36.304], [-9.719, 5.406, 36.304], [-14.04, 1.471, 36.304], [-9.719, 1.471, 36.304], [-7.558, 3.439, 36.304], [-11.88, -0.497, 36.304], [-14.04, 5.406, 36.304], [-11.88, 7.374, 36.304], [-16.201, 3.439, 36.304]]}, "notes_on_the_results": {"warnings": ["The first layer has been pulled out of shape. For 1 of its 9 Ti, the nearest atom of the film's other layers is 2.87 Å away, against 2.11 Å as it was laid. Parting the film just behind that layer wasn't calculated.", "The ceramic's top, from which the height is taken, is at its highest O, and 0.25 Å above the bare face's. Of the atoms in its outer 1 Å, 8 of 10 O have risen by 0.19 to 0.35 Å. The rest have kept their heights within 0.1 Å.", "The energies of rutile's (110) slabs swing between odd and even numbers of layers. The work to part is 1.13 J/m² on six layers and 1.26 on seven, and thicker slabs weren't tried under this film."], "why_null": "work_to_part_before_sides_relax_J_per_m2, work_to_part_by_PET_MAD_J_per_m2 and given_back_as_sides_relax_J_per_m2 weren't calculated for the slabs that give the work to part. Values of electron_barrier_with_HSE06_edges_eV and barrier_range_over_the_middle_atoms_eV that aren't known to be sound are left out."}, "run_times": ["search of a film's placings with PET-MAD (144 atoms): 117 s on 16 vCPUs (AMD EPYC).", "r²SCAN+rVV10 relaxation of a slab, 5 runs (72 to 144 atoms): 30 to 734 s each on 16 vCPUs (AMD EPYC, Intel Xeon).", "r²SCAN+rVV10 relaxation of a joined cell, 2 runs (216 to 240 atoms): 247 to 2,449 s each on 32 vCPUs (AMD EPYC, Intel Xeon).", "r²SCAN+rVV10 relaxation of a bare slab, 4 runs (144 to 168 atoms): 67 to 1,337 s each on 16 vCPUs (AMD EPYC, Intel Xeon).", "r²SCAN+rVV10 relaxation of a bare film in the DFT code, 4 runs (72 atoms): 64 to 213 s each on 16 vCPUs (AMD EPYC, Intel Xeon)."]}